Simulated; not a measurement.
{"formula": "TbHI2", "space_group": "R3m", "property": "orbital make-up of the electronic states", "method": {"name": "r²SCAN+rVV10, with Löwdin's projections of the states", "program": "our DFT code", "known_error": "In our tests on 61 crystals, our DFT code and VASP agreed within 0.05 eV on a centre and 1 point on a share nine times in ten, but another choice of orbitals often changes a share by 10 to 60% of itself, and typically moves a centre by 0.1 eV, or by 0.3 for an early metal's d and 0.7 for a metal's p."}, "notes": ["Our DFT code projects the states on free atoms' orbitals, made orthogonal by Löwdin's method, and our own script averages over energy, so counts and shares are approximate.", "A shell's centre is the mean energy of the middle 80% of its filled states, over all its element's atoms, and its marks are the means around their 10% and 90% points. Its count includes its share of the bonds, so a formally empty shell has one too.", "Energies are from the valence-band top, and states are counted down to −12 eV, or −17 for Tb 5d and I 5p. A shell may have gaps between its marks, so its centre is a mean and needn't be a level. Weight in a distant band can pull a mark far out, and the centre too.", "The shares of the highest filled and the lowest empty state are means over any states that are degenerate with them. Those within 0.3 eV can differ, since a flatter band nearby can outweigh that state.", "The rest of the states lies in shells that aren't named, such as most elements' outer s, or in no orbital, as between the atoms. Most metals' empty p shells aren't projected on, so their neighbours' counts and shares take in part of that weight.", "The d shell of Tb is wide enough to take in part of the neighbours' states, so its weight in the filled states can be too high.", "These states are calculated without spin–orbit coupling, which would split I 5p.", "The remaining notes are on the crystal's structure and ground state.", "Tb is calculated as trivalent, with its 4f electrons held in the core, so their moment and levels are left out. Its PAW file is pslibrary's, regenerated with an added f projector that was set by agreement with VASP.", "The gap in r²SCAN+rVV10 is usually too narrow, but the 4f levels that are left out, above all Pr's and Tb's, can really lie inside a wide gap, and make the real one narrower still.", "With spin–orbit coupling a gap in r²SCAN+rVV10 is usually too narrow, so it needn't be nearer the real one than the gap without.", "The ground state's values with spin–orbit coupling are our DFT code's without it, plus the changes that VASP finds in r²SCAN, since our DFT code can't add it with our PAW files that hold 4f electrons in the core."], "caution": "The crystal's structure or ground state is in some doubt; see the notes after the results.", "values": {"filled_shells": {"Tb 5d": {"electrons_per_atom": 2.0, "centre_eV": null, "lower_mark_eV": null, "upper_mark_eV": -0.8}, "H 1s": {"electrons_per_atom": 1.2, "centre_eV": -2.61, "lower_mark_eV": -4.3, "upper_mark_eV": -0.8}, "I 5p": {"electrons_per_atom": 5.2, "centre_eV": -1.93, "lower_mark_eV": -3.5, "upper_mark_eV": -0.8}}, "shares_within_0.3_eV_of_the_valence_band_top_percent": {"I 5p": 62, "H 1s": 24, "Tb 5d": 13, "the rest": 1}, "shares_within_0.3_eV_of_the_conduction_band_bottom_percent": {"Tb 5d": 71, "I 5p": 17, "H 1s": 1, "the rest": 10}, "shares_of_the_highest_filled_state_percent": {"I 5p": 60, "H 1s": 30, "Tb 5d": 8, "the rest": 1}, "shares_of_the_lowest_empty_state_percent": {"Tb 5d": 71, "I 5p": 18, "the rest": 11}}, "structure": {"cell": {"a": 3.987, "c": 23.151}, "sites": [["Tb", "3a", 0, 0, 0], ["H", "3a", 0, 0, 0.3333], ["I", "3a", 0, 0, 0.5754], ["I", "3a", 0, 0, 0.7579]], "relaxed_in": "r²SCAN+rVV10", "starting_structure": "a calculated one from the Open Quantum Materials Database"}, "ground_state": {"method": "r²SCAN+rVV10", "program": "our DFT code", "energy_above_hull_meV_per_atom": 0, "magnetic_order_without_4f_moments": "none"}, "notes_on_the_results": {"notes": ["Part of Tb 5d lies far down, among the s bands, which pull its lower mark down to −8.3 eV, and can pull its centre too, which comes out at −2.36 eV, so neither is given as a value.", "The remaining notes are on the crystal's structure and ground state.", "The ground state's band edges weren't searched for again with spin–orbit coupling, so its gap with that may be too wide."]}, "run_times": {"this_property": ["Our DFT code, r²SCAN+rVV10 single point with density of states (4 atoms, 8×8×8 k-mesh, 16×16×16 k-mesh for the density of states): 20 s on 16 vCPUs (Intel Xeon)."]}}